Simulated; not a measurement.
{"formula": "Fr2AgSbCl6", "space_group": "Fm-3m", "property": "electric field gradients and quadrupole couplings", "method": {"name": "r²SCAN+rVV10", "program": "dft", "known_error": "In our tests on 74 crystals, 83 quadrupole couplings of various elements lay typically 10% from the measured ones, and within 25% four times in five, though small ones can be far off."}, "notes": ["The gradients are for atoms at rest. Vzz is the tensor's principal value of largest size. A coupling is the size of eQVzz/h, for the isotope's tabulated quadrupole moment Q (Stone, IAEA, INDC(NDS)-0833, 2021).", "Spin–orbit coupling is left out, which can move the gradients at and beside Sb. In our tests it moved some heavy elements' by next to nothing, and Bi's in Bi₂Se₃ by over half.", "The remaining notes are on the crystal's structure and ground state.", "Nearly all the compounds of Fr from which the hull is built are copies of like elements' compounds, so a missing competing phase is likelier than usual.", "r²SCAN+rVV10 puts Cu's and Ag's filled d levels too high, so such a compound's gap is typically 1 to 2 eV too narrow, and can close."], "values": {"sites": {"Fr": {"Vzz_1e21_V_per_m2": 0.0}, "Ag": {"Vzz_1e21_V_per_m2": 0.0}, "Sb": {"Vzz_1e21_V_per_m2": 0.0}, "Cl": {"Vzz_1e21_V_per_m2": 13.4, "asymmetry": 0.0, "Vzz_axis": "along ⟨100⟩ (along its bonds to Ag and Sb)", "isotope": "35Cl", "quadrupole_coupling_size_MHz": 26.4, "highest_NQR_line_MHz": 13.2}}}, "structure": {"cell": {"a": 10.664}, "sites": [["Fr", "8c", 0.25, 0.25, 0.25], ["Ag", "4a", 0, 0, 0], ["Sb", "4b", 0.5, 0.5, 0.5], ["Cl", "24e", 0.2516, 0, 0]], "relaxed_in": "r²SCAN+rVV10", "starting_structure": "a guess, made by putting other elements into another crystal's structure, with its cell estimated from like compounds, by learned potentials and a fit to DFT's volumes"}, "ground_state": {"method": "r²SCAN+rVV10", "program": "dft", "energy_above_hull_meV_per_atom": 0, "magnetic_order": "none"}, "notes_on_the_results": {"notes": ["Among the atoms of Cl, Vzz lies along 3 different directions.", "By Löwdin's projections, Cl's p orbital along the axis of Vzz holds 1.69 electrons, and the two across it 1.94 each on average. These counts move charge from anions to cations, so they compare only between sites with like neighbours, and to about 0.03 electron. In our tests such counts followed large changes of a gradient, but not always those of about 10%."]}, "run_times": {"this_property": ["r²SCAN+rVV10 single point with electric field gradients (10 atoms, 5×5×5 k-mesh): 23 s on 4 vCPUs (Intel Xeon).", "r²SCAN+rVV10 single point (10 atoms, 5×5×5 k-mesh): 49 s on 4 vCPUs (Intel Xeon).", "Together these used 4.8 vCPU-minutes."]}}